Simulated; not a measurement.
{"formula": "Pd6GaAl", "space_group": "Cmmm", "property": "Bader charges", "method": {"name": "r²SCAN, with Bader's analysis of the density", "program": "our DFT code", "known_error": "In our tests on over 100 crystals, our DFT code's and VASP's mean charges of an element differed by 0.01 e in the median, and by about 0.3 e at most, in perchlorates, where our DFT code's match a calculation with all the electrons."}, "notes": ["Sites are numbered by element in the order of the structure's list, and are given only where an element's atoms differ by 0.05 e or more.", "A Bader charge is not an oxidation state: in a salt it's usually smaller, and in an alloy it also counts how the atoms share the space.", "Our own script averages the atoms' charges, and gives any maximum of the density on a bond between two like atoms of a non-metal or metalloid to those atoms.", "Electrons between the atoms, as in an electride, count as an atom's unless the density has a maximum there."], "caution": "The crystal's structure or ground state is in some doubt; see the notes after the results.", "structure": {"cell": {"a": 7.556, "b": 7.62, "c": 4.077}, "sites": [["Pd", "4e", 0.25, 0.25, 0], ["Pd", "4h", 0.1937, 0, 0.5], ["Pd", "4j", 0, 0.3075, 0.5], ["Ga", "2a", 0, 0, 0], ["Al", "2b", 0.5, 0, 0]], "relaxed_in": "r²SCAN", "starting_structure": "a calculated one from the Alexandria database"}, "values": {"mean_charges_e": {"Pd": -0.44, "Ga": 0.72, "Al": 1.92}, "charges_of_unlike_sites_e": {"Pd1": -0.46, "Pd2": -0.25, "Pd3": -0.61}, "mean_basin_volumes_Å3": {"Pd": 16.6, "Ga": 11.4, "Al": 6.3}}, "ground_state": {"method": "r²SCAN", "program": "our DFT code", "energy_above_hull_meV_per_atom": 15, "magnetic_order": "none"}, "notes_on_the_results": {"notes": ["The remaining notes are on the crystal's structure and ground state.", "Learned potentials relaxed some other structures of this formula and put them higher, and DFT didn't calculate them, so one may still be lower."]}, "run_times": {"this_property": ["Our DFT code, r²SCAN single point with Bader charges (8 atoms, 800 k-points): 31 s on 4 vCPUs (AMD EPYC)."]}}